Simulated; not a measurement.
{"formula": "Ti2TaAu", "space_group": "P4/mmm", "property": "plasma frequency and Fermi velocity", "method": {"name": "r²SCAN", "program": "The DFT code and BoltzTraP2 26.3.1", "known_error": "In our tests on 28 metals, its plasma frequencies missed the measured ones by 13% in the median and were mostly too high, most of all in the magnets Fe and FeSn, at 1.7 and 2.6 times the measured."}, "notes": ["BoltzTraP2 interpolated the bands from 664 irreducible k-points. The sums over the Fermi surface are at 300 K, without spin–orbit coupling. The plasma frequency is Drude's, unscreened. All electrons are taken to have one mean free path λ, which isn't calculated. Correlations that make electrons heavier are left out."], "values": {"plasma_frequency_eV": 5.16, "rms_fermi_velocity_1e5_m_per_s": 4.33, "resistivity_times_mean_free_path_1e-16_ohm_m2": 8.34, "lowest_plasma_frequency_eV": 4.19, "highest_plasma_frequency_eV": 5.59, "resistivity_times_mean_free_path_along_best_axis_1e-16_ohm_m2": 7.36, "resistivity_times_mean_free_path_along_worst_axis_1e-16_ohm_m2": 11.3}, "structure": {"cell": {"a": 3.248, "c": 6.448}, "sites": [["Ti", "2g", 0, 0, 0.2441], ["Ta", "1c", 0.5, 0.5, 0], ["Au", "1d", 0.5, 0.5, 0.5]], "relaxed_in": "r²SCAN", "starting_structure": "a calculated one from the Alexandria database"}, "ground_state": {"method": "r²SCAN", "program": "dft", "energy_above_hull_meV_per_atom": 61, "magnetic_order": "none"}, "notes_on_the_results": {"notes": ["The plasma frequency is 5.59 eV in the ab plane and 4.19 along c, with a root mean square of 5.16. On their own k-mesh, these sums have 0.92 states per eV and atom at the Fermi level.", "The resistivity times λ is 7.36 × 10⁻¹⁶ Ω m² in the ab plane and 11.3 along c, with a harmonic mean of 8.34."]}, "run_times": {"this_property": ["r²SCAN single point with band energies, 5 runs (4 atoms, 648 k-points): from 8 s (bands at 108 k-points) to 14 s (bands at 664 k-points) on 4 vCPUs (AMD EPYC), summing to 57 s.", "BoltzTraP2, band interpolation and Boltzmann transport, 3 runs (4 atoms, 5 bands): from 6 s (256 irreducible k-points) to 8 s (664 irreducible k-points) on 4 vCPUs (AMD EPYC), summing to 21 s.", "Together these used 5.2 vCPU-minutes."]}}